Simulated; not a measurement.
{"formula": "La5Pt2", "space_group": "C2/c", "property": "plasma frequency and Fermi velocity", "method": {"name": "r²SCAN", "program": "The DFT code and BoltzTraP2 26.3.1", "known_error": "In our tests on 28 metals, its plasma frequencies missed the measured ones by 13% in the median and were mostly too high, most of all in the magnets Fe and FeSn, at 1.7 and 2.6 times the measured."}, "notes": ["BoltzTraP2 interpolated the bands from 2905 irreducible k-points. The sums over the Fermi surface are at 300 K, without spin–orbit coupling. The plasma frequency is Drude's, unscreened. All electrons are taken to have one mean free path λ, which isn't calculated. Correlations that make electrons heavier are left out.", "These are the figures of the magnetic order that is given, and can change much with that order."], "caution": "The crystal's structure or ground state is in some doubt; see the notes after the results.", "values": {"plasma_frequency_eV": 1.81, "rms_fermi_velocity_1e5_m_per_s": 1.87, "resistivity_times_mean_free_path_1e-16_ohm_m2": 30.5, "lowest_plasma_frequency_eV": 1.71, "highest_plasma_frequency_eV": 1.9, "resistivity_times_mean_free_path_along_best_axis_1e-16_ohm_m2": 27.7, "resistivity_times_mean_free_path_along_worst_axis_1e-16_ohm_m2": 33.8, "spin_polarisation_of_current_percent": 10}, "structure": {"cell": {"a": 17.659, "b": 6.857, "c": 7.366, "beta": 96.7}, "sites": [["La", "4e", 0, 0.0719, 0.25], ["La", "8f", 0.0934, 0.3966, 0.9239], ["La", "8f", 0.2172, 0.0665, 0.3234], ["Pt", "8f", 0.1099, 0.1952, 0.5807]], "relaxed_in": "r²SCAN", "starting_structure": "a calculated one from the Open Quantum Materials Database"}, "ground_state": {"method": "r²SCAN", "program": "dft", "energy_above_hull_meV_per_atom": 16, "magnetic_order": "ferromagnetic", "kind_of_order_is_decided_in_this_method": false}, "notes_on_the_results": {"notes": ["The plasma frequency is 1.90 eV at 29° from [10−1], 1.81 at 16° from [101] and 1.71 along b, with a root mean square of 1.81.", "The resistivity times λ is 27.7 × 10⁻¹⁶ Ω m² at 13° from [10−1], 30.6 at 32° from [101] and 33.8 along b, with a harmonic mean of 30.5.", "The mean plasma frequency is 1.34 eV for the majority spin and 1.21 eV for the minority spin, which add in squares. In these sums the two spins have 0.65 and 0.48 states per eV and atom, with root-mean-square velocities of 1.83 and 1.92 × 10⁵ m/s. With one relaxation time, the current's spin polarisation is 10%, in favour of the majority spin.", "The remaining notes are on the crystal's structure and ground state.", "The magnetic order is undecided, since a rougher run with opposed spins, which are slight within the atomic spheres, ended near or below parallel spins and wasn't followed up. DFT often gives a metal weak moments that the real one lacks, so this one's may not be real."]}, "run_times": {"this_property": ["r²SCAN single point with band energies, 15 runs (14 atoms, 216 k-points, spin-polarised): from 2.3 min (bands at 57 k-points) to 5.1 min (bands at 320 k-points) on 16 vCPUs, summing to 51 min.", "BoltzTraP2, band interpolation and Boltzmann transport, 5 runs (14 atoms, 21 bands): from 3 s (57 irreducible k-points) to 41 s (2,905 irreducible k-points) on 4 vCPUs (Intel Xeon), summing to 57 s.", "Together these used 14 vCPU-hours."]}}